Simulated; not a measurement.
{"material": "A free film of anatase (I4₁/amd) TiO2 with (100) faces, 8 layers of cations thick, in a 2×1 cell, at its crystal's own lattice, with 4 × (H2O taken up) on each face of the cell", "series": ["A free film of anatase (I4₁/amd) TiO2 with (100) faces, 8 layers of cations thick, in a 2×1 cell, at its crystal's own lattice, with n × (H2O taken up) on each face of the cell. What changes is the number n.", "A free film of anatase (I4₁/amd) TiO2 with (100) faces, 8 layers of cations thick, in a 2×1 cell, at its crystal's own lattice, with both faces ended alike. What changes is the ending."], "method": "Plane-wave PAW DFT in VASP 6.6.1, with static nuclei and a 600 eV cutoff, on a neutral periodic film of Ti32O72H16 with 14 Å of vacuum and a dipole correction. It was cut from the crystal's r²SCAN+rVV10 structure (indexed on a cell of 3.775, 3.775 and 9.530 Å at 90.0°, 90.0° and 90.0°), with a face of 7.549 × 9.530 Å at 90.0°. Energies are on a 2×1 k-mesh that is shifted off Γ. Levels are on a 2×2 one with Γ, which can miss a band's edge, and so are HSE06's energies, as differences from r²SCAN+rVV10's. One-shot HSE06 is HSE06's energy and levels on r²SCAN+rVV10's orbitals, without self-consistency. There is no vibrational energy, substrate or electrode. The learned potential PET-MAD, with an electrostatic term of ours, relaxed 1025 arrangements of a face on 1 cut of the crystal, with the inside held, and then 48 whole films. With its steps, r²SCAN+rVV10 relaxed 6 structures, and this is the lowest that keeps the phase. The others ended +0.04, +0.08, +0.15, +0.18 and +0.22 eV from it. No larger cell was searched, and no other phase unless the film fell into it. Its cations were cut only as they can be in the face's smallest cell. Every atom was free, with no symmetry. The other functionals' values are single points on that structure and on its crystal's. By our own marks, a film keeps its phase if at most a twentieth of its middle layers' bonds break, as few are new, and as vectors they lie within 0.35 Å of the crystal's on average. A bond that moves by over 1.2 Å counts as broken.", "known_errors": ["r²SCAN+rVV10's adsorption energies of water, with no vibrations, against 10 heats measured on oxides' powders: 39% off on average (our mark is 25%), and 10 are too large in size; the changes between them are 59% off (mark 50%), and 26 of 33 go the right way. This missed our marks.", "r²SCAN+rVV10's adsorption energies of water and ammonia, with no vibrations, against 6 from thermal desorption off single faces of TiO2 and MgO: 24% off on average (our mark is 25%), and 5 are too large in size; the changes between them are 40% off (mark 50%), and 6 of 6 go the right way. This met our marks.", "r²SCAN+rVV10's surface energies with water, against 7 measured on powders: 62% off on average (our mark is 25%), and 0 are too large in size; the changes between them are 92% off (mark 50%), and 13 of 17 go the right way. This missed our marks.", "The crystals' ionisation energies in HSE06, one-shot or self-consistent, against 9 from photoemission on oxides and GaN: 7% off on average (our mark is 10%), and 3 are too large in size; the changes between them are 71% off (mark 50%), and 24 of 27 go the right way. This missed our marks.", "A search with twice the effort, from another seed, found a lower form, by over 0.02 J/m², in 3 of 34 films with an ending or moved ions that keep their phase. The largest gain was 0.09 J/m², or 8% of their mean surface energy.", "The records give the forms so found, but a film with no such start may have missed as much.", "With hydrogen on the faces, the levels depend on which of several nearly tied arrangements is lowest. In 33 of our first 94 watered films with several forms, those within 0.1 eV of each other differed by over 0.5 eV in the vacuum's step, and by up to 1.9 eV, or 30% of an ionisation energy.", "In PBEsol, Quantum ESPRESSO's energies for each area differ from VASP's by 1.1% on average, in 82 of our bare films.", "On average over the 83 of our bare TiO2 films that had both, one-shot HSE06 differs from self-consistent HSE06 by 1.2% in the energy for each area, -0.04 eV (-0.4%) in the ionisation energy and +0.40 eV (+10.1%) in the gap.", "All these functionals put the anatase, brookite and α-PbO₂-type crystals under rutile, but calorimetry has the first two 27 and 7 meV per cation over it (Ranade et al., 2002), so comparisons of TiO2's phases are biased against rutile."], "thickness_at_the_crystal's_density_nm": 1.51, "r²SCAN+rVV10_phase": "Of the 120 bonds that its middle has as cut, it has broken 0, and it has made 0 new. As vectors they lie 0.06 Å from the crystal's. The coordination there is 5.9. So it keeps its phase.", "energies": {"about": "The film's energy over that of its crystal and the gases, for the area of its two faces, so it's their mean. The cell takes up 8 H2O, as free molecules at 0 K.", "surface_energy_J_per_m2": {"r²SCAN+rVV10": -0.018, "r²SCAN": -0.087, "PBEsol": -0.139, "LDA": -0.251, "one-shot HSE06": -0.046}, "the_compound's_usual_phase": "rutile (P4₂/mnm)", "the_film's_energy_over_that_phase's_crystal_and_the_gases_meV_per_cation": {"r²SCAN+rVV10": -9.5, "r²SCAN": -67.0, "PBEsol": -102.4, "LDA": -106.2, "one-shot HSE06": -103.4}, "its_own_crystal's_part_of_that_meV_per_cation": {"r²SCAN+rVV10": -4.3, "r²SCAN": -42.5, "PBEsol": -63.4, "LDA": -35.8, "one-shot HSE06": -90.5}, "coverage": "5.56 × (H2O taken up) per nm²", "energy_of_the_change_from_the_bare_film_eV": {"for": "each (H2O taken up)", "r²SCAN+rVV10": -1.108, "r²SCAN": -0.977, "PBEsol": -0.933, "LDA": -1.299, "one-shot HSE06": -0.824, "methods_agree_on_the_sign": "yes"}}, "r²SCAN+rVV10_stress": {"about": "The film's stress beyond its crystal's, as the mean of its two faces. It's positive where a face would shrink, and x is along the cell's first axis.", "surface_stress_N_per_m": {"xx": 0.83, "yy": 1.01, "xy": 0.16}}, "levels_eV": {"the_top's_vacuum_over_the_bottom's": {"r²SCAN+rVV10": 0.01, "r²SCAN": 0.01, "PBEsol": 0.0, "LDA": 0.01}, "about_the_edges": "Against the vacuum beside each face. The film's own edges are its last filled and first empty levels, wherever in the film they lie. The crystal's edges are those of the bulk, placed by the mean potential at the middle layers' cations, so they leave out surface states and confinement.", "the_film's_own_edges": {"r²SCAN+rVV10": {"top": {"ionisation_energy": 6.72, "electron_affinity": 3.88}, "bottom": {"ionisation_energy": 6.72, "electron_affinity": 3.88}, "gap": 2.84}, "one-shot HSE06": {"top": {"ionisation_energy": 7.42, "electron_affinity": 3.08}, "bottom": {"ionisation_energy": 7.42, "electron_affinity": 3.07}, "gap": 4.34}}, "the_crystal's_edges": {"r²SCAN+rVV10": {"top": {"ionisation_energy": 6.69, "electron_affinity": 4.14}, "bottom": {"ionisation_energy": 6.68, "electron_affinity": 4.14}, "gap": 2.55}, "one-shot HSE06": {"top": {"ionisation_energy": 7.39, "electron_affinity": 3.33}, "bottom": {"ionisation_energy": 7.38, "electron_affinity": 3.32}, "gap": 4.06}}, "change_in_the_crystal's_ionisation_energy_from_the_bare_film_as_the_faces'_mean": {"r²SCAN+rVV10": -0.72, "one-shot HSE06": -0.72, "methods_agree_on_the_sign": "yes"}}, "r²SCAN+rVV10_structure": {"about": "Coordinations are Hoppe's effective ones, with their weighted bond lengths. An anion's charge is Bader's, with its hydrogens'. A face's anions are those down to 1.2 Å under its outer layer of cations.", "space_group_within_0.05_A": "Pc", "its_cut_leaves_two_like_faces": true, "the_crystal": {"coordination": 6.0, "bond_A": 1.945, "bader_charge_e": 2.36, "anions": ["8 O on 3 cations at 1.95 Å, -1.18 e"]}, "layers_of_cations_from_the_top": {"coordination": [5.5, 5.8, 5.9, 5.9, 5.9, 5.9, 5.8, 5.5], "bond_A": [1.934, 1.95, 1.943, 1.945, 1.945, 1.943, 1.949, 1.934], "bader_charge_e": [2.35, 2.35, 2.36, 2.36, 2.36, 2.36, 2.35, 2.35]}, "spacings_between_them_A": [1.832, 1.934, 1.864, 1.911, 1.864, 1.934, 1.832], "their_changes_from_the_crystal's_percent": [-2.9, 2.5, -1.2, 1.3, -1.2, 2.5, -3.0], "each_face's_anions_and_any_foreign_ones_inside": {"top": ["2 O on 2 cations at 1.84 Å, -1.06 e", "4 O on 3 cations at 1.97 Å, -1.19 e", "2 OH on 1 cation at 1.96 Å, -0.65 e", "2 OH on 2 cations at 2.04 Å, -0.62 e", "2 OH2 on 1 cation at 2.17 Å, +0.02 e"], "bottom": ["2 O on 2 cations at 1.84 Å, -1.06 e", "4 O on 3 cations at 1.97 Å, -1.19 e", "2 OH on 1 cation at 1.96 Å, -0.65 e", "2 OH on 2 cations at 2.04 Å, -0.62 e", "2 OH2 on 1 cation at 2.17 Å, +0.02 e"]}, "cell_A": [[7.549, 0.0, 0.0], [0.0, 9.53, 0.0], [0.0, 0.0, 32.3]], "fractional_positions": {"H": "0.7537 0.4371 0.7839; 0.2537 0.4371 0.7839; 0.1006 0.6577 0.7740; 0.6006 0.6577 0.7740; 0.3987 0.6559 0.7730; 0.8987 0.6559 0.7730; 0.4049 0.9966 0.7231; 0.9049 0.9966 0.7231; 0.6559 0.4972 0.2768; 0.1559 0.4972 0.2768; 0.1485 0.1562 0.2270; 0.6485 0.1562 0.2270; 0.3503 0.1581 0.2261; 0.8504 0.1580 0.2261; 0.5036 0.9376 0.2161; 0.0037 0.9376 0.2161", "O": "0.9994 0.7207 0.7685; 0.4994 0.7208 0.7685; 0.7506 0.5183 0.7663; 0.2506 0.5183 0.7663; 0.4954 0.9513 0.7068; 0.9954 0.9513 0.7068; 0.2505 0.7145 0.7064; 0.7505 0.7145 0.7064; 0.7503 0.2988 0.7060; 0.2503 0.2988 0.7060; 0.0003 0.5389 0.7012; 0.5003 0.5389 0.7012; 0.2486 0.0400 0.6485; 0.7486 0.0400 0.6485; 0.4988 0.2067 0.6472; 0.9988 0.2067 0.6472; 0.2500 0.4583 0.6458; 0.7500 0.4583 0.6458; 0.0050 0.7910 0.6458; 0.5050 0.7910 0.6457; 0.7499 0.2895 0.5882; 0.2499 0.2895 0.5882; 0.9979 0.9578 0.5879; 0.4979 0.9578 0.5879; 0.7513 0.7061 0.5877; 0.2513 0.7061 0.5877; 0.0009 0.5402 0.5872; 0.5009 0.5402 0.5872; 0.7498 0.0395 0.5295; 0.2498 0.0395 0.5295; 0.7498 0.4555 0.5293; 0.2498 0.4555 0.5293; 0.5012 0.7904 0.5292; 0.0012 0.7904 0.5292; 0.0000 0.2057 0.5291; 0.5000 0.2057 0.5291; 0.2500 0.7057 0.4709; 0.7500 0.7057 0.4709; 0.2512 0.2904 0.4709; 0.7512 0.2904 0.4709; 0.4998 0.9555 0.4707; 0.9998 0.9555 0.4707; 0.4998 0.5395 0.4706; 0.9998 0.5395 0.4706; 0.7508 0.0403 0.4129; 0.2508 0.0403 0.4129; 0.5013 0.2061 0.4123; 0.0013 0.2061 0.4123; 0.7479 0.4579 0.4122; 0.2479 0.4579 0.4122; 0.4999 0.7895 0.4119; 0.9999 0.7895 0.4119; 0.7548 0.2912 0.3543; 0.2549 0.2912 0.3543; 0.9999 0.9584 0.3542; 0.4999 0.9585 0.3542; 0.7487 0.7068 0.3528; 0.2487 0.7068 0.3528; 0.4985 0.5401 0.3516; 0.9985 0.5401 0.3516; 0.2501 0.0390 0.2988; 0.7501 0.0390 0.2988; 0.0001 0.7990 0.2940; 0.5001 0.7990 0.2940; 0.0003 0.2145 0.2937; 0.5003 0.2145 0.2937; 0.2453 0.4514 0.2933; 0.7453 0.4514 0.2933; 0.0004 0.0187 0.2337; 0.5004 0.0187 0.2337; 0.2491 0.2211 0.2315; 0.7491 0.2211 0.2315", "Ti": "0.7505 0.4883 0.7062; 0.2505 0.4883 0.7062; 0.0082 0.7417 0.7016; 0.5082 0.7417 0.7016; 0.7486 0.2527 0.6499; 0.2486 0.2527 0.6499; 0.9958 0.0007 0.6445; 0.4958 0.0007 0.6445; 0.7511 0.4964 0.5884; 0.2511 0.4964 0.5884; 0.0012 0.7463 0.5862; 0.5012 0.7463 0.5862; 0.7499 0.2476 0.5310; 0.2499 0.2476 0.5310; 0.4999 0.9977 0.5282; 0.9999 0.9977 0.5282; 0.2498 0.4978 0.4718; 0.7498 0.4978 0.4718; 0.4998 0.7476 0.4690; 0.9998 0.7476 0.4690; 0.2513 0.2464 0.4138; 0.7513 0.2464 0.4138; 0.0010 0.9964 0.4116; 0.5010 0.9964 0.4116; 0.7455 0.5009 0.3555; 0.2455 0.5009 0.3555; 0.9986 0.7529 0.3501; 0.4986 0.7529 0.3501; 0.2580 0.2418 0.2984; 0.7580 0.2418 0.2984; 0.0004 0.9885 0.2938; 0.5004 0.9885 0.2938"}}, "run_times": ["a crystal's r²SCAN+rVV10 relaxation in VASP, with steps from PET-MAD, 2 runs (6 atoms): 218 to 370 s each on 8 vCPUs (AMD EPYC, Intel Xeon).", "a search of the faces with the learned potential PET-MAD, 5 runs (48 to 120 atoms): 170 to 1,346 s each on 16 vCPUs (AMD EPYC, Intel Xeon).", "a film's r²SCAN+rVV10 relaxation in VASP, with steps from PET-MAD (48 atoms): 878 s on 16 vCPUs (AMD EPYC).", "a film's r²SCAN+rVV10 relaxation in VASP, with steps from PET-MAD, 12 runs (120 atoms): 821 to 3,157 s each on 32 vCPUs (AMD EPYC, Intel Xeon).", "relaxations with the learned potential PET-MAD (120 atoms): 93 s on 8 vCPUs (Intel Xeon).", "a film's single points in VASP, in r²SCAN+rVV10, r²SCAN, PBEsol and the LDA, with Bader's charges by critic2 (120 atoms): 4,603 s on 32 vCPUs (AMD EPYC).", "a film's one-shot HSE06 single point in VASP, after one in r²SCAN+rVV10 (120 atoms): 8,200 s on 32 vCPUs (AMD EPYC).", "a crystal's single points in VASP, in r²SCAN+rVV10, r²SCAN, PBEsol and the LDA, with Bader's charges by critic2, 4 runs (6 to 12 atoms): 139 to 361 s each on 8 vCPUs (AMD EPYC).", "a crystal's one-shot HSE06 single point in VASP, after one in r²SCAN+rVV10 (12 atoms): 344 s on 16 vCPUs (AMD EPYC).", "a crystal's one-shot HSE06 single point in VASP, after one in r²SCAN+rVV10, 3 runs (6 atoms): 133 to 351 s each on 8 vCPUs (AMD EPYC).", "a film's single points in VASP, in r²SCAN+rVV10, r²SCAN, PBEsol and the LDA, with Bader's charges by critic2 (48 atoms): 1,056 s on 16 vCPUs (AMD EPYC).", "a film's one-shot HSE06 single point in VASP, after one in r²SCAN+rVV10 (48 atoms): 1,343 s on 16 vCPUs (Intel Xeon).", "a molecule's r²SCAN+rVV10 relaxation in VASP, and its single points in the other functionals (3 atoms): 457 s on 16 vCPUs (AMD EPYC)."]}